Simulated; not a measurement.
{"formula": "Y2MnIr4Ge3", "space_group": "P-4m2", "property": "Mössbauer parameters", "of": {"nucleus": "193Ir"}, "method": {"name": "r²SCAN", "program": "dft", "known_error": "These runs use the DFT code's usual PAW data, as the ground state did."}, "notes": ["The hyperfine field rests on the calculated magnetic order, leaves out its orbital and dipolar parts, which can be as large, and isn't given as a value. It has hardly been tested at this nucleus, and may be several times off.", "Spin–orbit coupling is left out, which can move the gradients at and beside Ir. In our tests it moved some heavy elements' by next to nothing, and Bi's in Bi₂Se₃ by over half.", "The gradients are those of the magnetic state, whose order, uneven filling of the orbitals or slight distortion can give a site a gradient or an asymmetry that the structure's symmetry forbids.", "The remaining notes are on the crystal's structure and ground state.", "r²SCAN can give a metal moments that are too large, or that the real one lacks, and can choose the wrong order."], "structure": {"cell": {"a": 4.133, "c": 10.348}, "sites": [["Y", "2g", 0, 0.5, 0.2557], ["Mn", "1a", 0, 0, 0], ["Ir", "1c", 0.5, 0.5, 0.5], ["Ir", "1d", 0, 0, 0.5], ["Ir", "2g", 0, 0.5, 0.865], ["Ge", "1b", 0.5, 0.5, 0], ["Ge", "2g", 0, 0.5, 0.6316]], "relaxed_in": "r²SCAN", "starting_structure": "a calculated one from the Alexandria database"}, "values": {"sites": {"Ir1": {"isomer_shift_mm_per_s": -0.44, "quadrupole_splitting_mm_per_s": 1.8, "Vzz_1e21_V_per_m2": 11.6, "asymmetry": 0, "Vzz_axis": "along c", "contact_hyperfine_field_T": null}, "Ir2": {"isomer_shift_mm_per_s": -0.49, "quadrupole_splitting_mm_per_s": 1.34, "Vzz_1e21_V_per_m2": 8.7, "asymmetry": 0, "Vzz_axis": "along c", "contact_hyperfine_field_T": null}, "Ir3": {"isomer_shift_mm_per_s": 1.14, "quadrupole_splitting_mm_per_s": 2.83, "Vzz_1e21_V_per_m2": 18.0, "asymmetry": 0.35, "Vzz_axis": "at right angles to c", "contact_hyperfine_field_T": null}}, "mean_isomer_shift_mm_per_s": 0.33}, "ground_state": {"method": "r²SCAN", "program": "dft", "energy_above_hull_meV_per_atom": 39, "magnetic_order": "antiferromagnetic"}, "notes_on_the_results": {"notes": ["The parameters are for atoms at rest. Velocities are for the γ ray of 73 keV. The splitting has the sign of eQVzz, for the ground level's tabulated quadrupole moment Q of +751 mb (Stone, IAEA, INDC(NDS)-0833, 2021). A site's number counts its element's sites in the structure's order.", "At Ir1 the calculation gives a contact hyperfine field of zero.", "At Ir2 the calculation gives a contact hyperfine field of zero.", "At Ir3 the calculation gives a contact hyperfine field of zero.", "By Löwdin's projections in the DFT code, Ir1's d orbitals hold 8.11 electrons, and dxy + dx²−y² − (dxz + dyz)/2 − dz² is −0.16, with z along the axis of Vzz; Ir2's d orbitals hold 8.10 electrons, and dxy + dx²−y² − (dxz + dyz)/2 − dz² is −0.15, with z along the axis of Vzz; Ir3's d orbitals hold 8.21 electrons, and dxy + dx²−y² − (dxz + dyz)/2 − dz² is −0.07, with z along the axis of Vzz. These counts move charge from anions to cations, so they compare only between sites with like neighbours, and to about 0.03 electron. A positive imbalance makes Vzz more positive, but uneven p orbitals, which aren't counted, often outweigh it.", "The isomer shift is against Ir metal, from the density at the nucleus by a straight line that is fitted to the measured shifts of 7 sites. So few sites make the known error itself unsure, and five of them are complex ions, which we calculated in salts of our own choice."]}, "run_times": {"this_property": ["r²SCAN single point with electric field gradients (20 atoms, 512 k-points, spin-polarised): 2.1 min on 16 vCPUs (Intel Xeon).", "r²SCAN single point with electric field gradients on a coarser k-mesh as a check (20 atoms, 243 k-points, spin-polarised): 3.5 min on 4 vCPUs (Intel Xeon).", "r²SCAN single point (20 atoms, 243 k-points, spin-polarised): 87 s on 16 vCPUs (Intel Xeon).", "Together these used 71 vCPU-minutes."]}}